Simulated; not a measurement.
{"formula": "BaLaAuSeS2", "space_group": "Cmcm", "property": "point defect", "of": {"defect": "La vacancy"}, "method": {"name": "HSE06 supercell at one k-point, with the atoms held where r²SCAN+rVV10 left them after a search in PBEsol, and corrected for its size", "program": "VASP 6.6.1, with our DFT code for the band gap and the permittivities, and pydefect 0.10.1 for the correction"}, "notes": ["Charges from +1 to −3 were calculated, in a supercell of 60 atoms whose images lie 10.9 Å apart. There, at one mean-value k-point, away from Γ, VASP relaxed 29 defect structures with PBEsol, and then, with r²SCAN+rVV10, the best at each charge that the defect held. A relaxation stops, often at its first step in the second functional, once it is predicted to gain under 4 meV more in the first or 8 meV in the second, and that gain is counted. One that runs out of steps may have up to 50 meV left. The size correction (after Kumagai and Oba) uses a static permittivity of 12.2 to 19.1 by axis.", "Only the nearest neighbours are listed, so longer bonds may be left out.", "The remaining notes are on the crystal's structure and ground state.", "The gap in r²SCAN+rVV10 is typically 20 to 30% too narrow, by our tests."], "caution": "Some of these results are doubtful; see the notes after them.", "structure": {"cell": {"a": 4.231, "b": 13.939, "c": 10.941}, "sites": [["Ba", "4c", 0, 0.2414, 0.25], ["La", "4a", 0, 0, 0], ["Au", "4c", 0, 0.5334, 0.25], ["Se", "4c", 0, 0.9139, 0.25], ["S", "8f", 0, 0.3636, 0.5637]], "relaxed_in": "r²SCAN+rVV10", "starting_structure": "a calculated one from the Open Quantum Materials Database"}, "values": {"host_band_gap_eV": 2.43, "stable_charges": null, "transition_levels": [{"charges": "+1/-1", "above_valence_band_eV": null, "below_conduction_band_eV": null}, {"charges": "-1/-3", "above_valence_band_eV": null, "below_conduction_band_eV": null}]}, "ground_state": {"method": "r²SCAN+rVV10", "program": "our DFT code", "energy_above_hull_meV_per_atom": 44, "magnetic_order": "none"}, "notes_on_the_results": {"notes": ["VASP then ran HSE06 on four of the defect's structures and on the perfect cell, with the atoms held. Those are the states that were stable in r²SCAN or might become so, and the hybrid hasn't tested any other charge. The valence-band top is the perfect cell's highest level, moved by r²SCAN's step from its k-point to the true top, and the gap of 2.4 eV is HSE06's by our DFT code. These values leave out spin–orbit coupling, which narrows the ground state's gap by 0.02 eV.", "As the Fermi level rises through the gap, the defect's charge seems to go from +1 to −1, then −3. (+1/−1) isn't settled, and came out 0.55 eV above the valence-band top and 1.88 eV below the conduction-band bottom. It takes more than one electron at once (negative U), and there the charge 0 lies 0.19 eV higher. (−1/−3) isn't settled: at a charge of −2, the search for a trapped hole found only one that has at most a quarter of its orbital on any one atom, and whose depth this method can't give. Such a carrier can still be a small polaron that one atom shares with its neighbours. By r²SCAN or r²SCAN+rVV10, with the self-interaction taken out, most that we examined had over two thirds of their orbital on seven atoms. Whatever that state's energy, the charges −1 and −3 cross 0.76 eV above the valence-band top and 1.67 eV below the conduction-band bottom. The charge of −1 may not be stable at all, since the state at a charge of −2 may lie lower.", "Counting from the valence-band top, the study from r²SCAN+rVV10's energies, in the same gap, has (+1/−1) at 0.47 eV; (−1/−3) unsettled at 0.75 eV. Not all of that study's levels are settled.", "At a charge of −3, its 4 nearest S (at first 2.93 Å away) move about 0.3 Å outwards, its 2 nearest Se (at first 2.99 Å away) move about 0.2 Å inwards, and its 4 nearest Au (at first 3.49 Å away) move by under 0.05 Å on average. At a charge of −1, one Se atom nearby moves 1.5 Å towards the site, and then has 1 S at 2.31 Å and 1 Au at 2.45 Å. At a charge of +1, one Se atom nearby moves 2.2 Å towards the site, and then has 2 S at 2.28 Å.", "At a charge of −1 or above, the vacancy's holes can bond the anions around it in many ways. So further starting structures brought those anions together, or moved one towards the empty site. The most promising new structures, if any, were also relaxed in r²SCAN+rVV10, and count where it finds them clearly lower. A still lower one isn't ruled out. Much of the conduction-band bottom lies on La, whose 4f levels r²SCAN+rVV10 misplaces, so the defect's levels are less sure than usual.", "HSE06 often makes so wide a gap too narrow, by a few tenths of an eV or, in the widest, by over 2 eV, so levels may lie further from one edge or both than is given, and one just inside the true gap may be missed."], "on_the_method": {"known_error": "This sort of defect wasn't checked systematically, but donors' levels deeper than 0.1 eV were 0.3 eV from measured ones on average, and anion vacancies' 0.5 eV."}}, "run_times": {"this_property": ["Our DFT code, r²SCAN single point, 2 runs (12 atoms): 14 s (48 k-points) and 22 s (144 k-points) on 4 vCPUs (AMD EPYC).", "Our DFT code, r²SCAN single point with band energies (12 atoms, 48 k-points, bands at 52 k-points): 9 s on 16 vCPUs (AMD EPYC).", "Our DFT code, r²SCAN single point with band energies, 2 runs (12 atoms, 48 k-points, bands at 8 k-points): 10 to 19 s each on 4 vCPUs (AMD EPYC).", "Our DFT code, HSE06 single point with band energies (12 atoms, 48 k-points, bands at 2 k-points): 3.4 min on 16 vCPUs (AMD EPYC).", "Our DFT code, r²SCAN single point with band energies (12 atoms, 81 k-points, bands at 4 k-points): 12 s on 4 vCPUs (AMD EPYC).", "Our DFT code, r²SCAN DFPT Γ-point phonons, permittivity and Born charges with their ground state (12 atoms, 81 k-points, further k-points of its own for the field's response): 57 s on 16 vCPUs (AMD EPYC).", "pydefect, finite-size charge corrections, 43 runs: 2 to 6 s each on 4 vCPUs, summing to 1.9 min.", "Its runs, timed or not, include those on the perfect crystal, and the semilocal search for the defect's structures."]}}